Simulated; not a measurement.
{"formula": "NiPd3Ga2", "space_group": "Ibam", "property": "orbital make-up of the electronic states", "method": {"name": "r²SCAN, with Löwdin's projections of the states", "program": "our DFT code", "known_error": "In our tests on 61 crystals, our DFT code and VASP agreed within 0.05 eV on a centre and 1 point on a share nine times in ten, but another choice of orbitals often changes a share by 10 to 60% of itself, and typically moves a centre by 0.1 eV, or by 0.3 for an early metal's d and 0.7 for a metal's p."}, "notes": ["Our DFT code projects the states on free atoms' orbitals, made orthogonal by Löwdin's method, and our own script averages over energy, so counts and shares are approximate.", "A shell's centre is the mean energy of the middle 80% of its filled states, over all its element's atoms, and its marks are the means around their 10% and 90% points. Its count includes its share of the bonds, so a formally empty shell has one too.", "Energies are from the Fermi level, and states are counted down to −12 eV, or −17 for Ga 4s and Ga 4p. A shell may have gaps between its marks, so its centre is a mean and needn't be a level. Weight in a distant band can pull a mark far out, and the centre too.", "Densities of states are of both spins, and are converged to about 5%, except beside narrow peaks and in dips. Those at the Fermi level are averaged over about 0.1 eV, so beside a steep edge they take in its tail.", "The rest of the states lies in shells that aren't named, such as most elements' outer s, or in no orbital, as between the atoms. Most metals' empty p shells aren't projected on, so their neighbours' counts and shares take in part of that weight."], "values": {"filled_shells": {"Ni 3d": {"electrons_per_atom": 8.9, "centre_eV": -1.4, "lower_mark_eV": -3.2, "upper_mark_eV": -0.5}, "Pd 4d": {"electrons_per_atom": 9.3, "centre_eV": -2.96, "lower_mark_eV": -4.8, "upper_mark_eV": -1.2}, "Ga 4s": {"electrons_per_atom": 1.2, "centre_eV": -6.96, "lower_mark_eV": -8.7, "upper_mark_eV": -1.8}, "Ga 4p": {"electrons_per_atom": 2.1, "centre_eV": -3.52, "lower_mark_eV": -6.1, "upper_mark_eV": -0.8}}, "states_at_the_fermi_level_per_eV_per_atom": 0.44, "mean_states_per_eV_per_atom_in_ranges_from_the_fermi_level": {"−1.5 to 0 eV": 1.2, "−0.3 to 0 eV": 0.51, "0 to 0.3 eV": 0.39, "0 to 1.5 eV": 0.21}, "shares_at_the_fermi_level_percent": {"Pd 4d": 30, "Ni 3d": 29, "Ga 4p": 23, "Ga 4s": 9, "the rest": 9}, "states_at_the_fermi_level_per_eV_per_atom_of_its_element": {"Ni 3d": 0.75, "Pd 4d": 0.26, "Ga 4s": 0.12, "Ga 4p": 0.3}}, "structure": {"cell": {"a": 5.127, "b": 12.992, "c": 5.162}, "sites": [["Ni", "4a", 0, 0, 0.25], ["Pd", "4b", 0.5, 0, 0.25], ["Pd", "8j", 0.2374, 0.3199, 0], ["Ga", "8j", 0.2271, 0.1298, 0]], "relaxed_in": "r²SCAN", "starting_structure": "a calculated one from the Alexandria database"}, "ground_state": {"method": "r²SCAN", "program": "our DFT code", "energy_above_hull_meV_per_atom": 90, "magnetic_order": "none"}, "notes_on_the_results": {"notes": ["Within 1.5 eV of the Fermi level the density of states, per eV and atom and averaged over about 0.1 eV, is highest (1.92) at −0.85 eV. Within 1.5 eV of the Fermi level it is lowest (0.083) at +1.40 eV."]}, "run_times": {"this_property": ["Our DFT code, r²SCAN single point with density of states (12 atoms, 8×8×8 k-mesh, 14×14×14 k-mesh for the density of states): 23 s on 16 vCPUs (AMD EPYC)."]}}